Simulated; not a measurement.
{"material": "amorphous SiO₂/largely crystalline HfO₂ with an oxide layer of 50% Ba and 50% Th", "family": "dipole layers between amorphous silica and largely crystalline hafnia", "design": {"dopant": "Ba", "codopant": "Th", "share": 50}, "added_cations_1e14_per_cm2": {"Ba": 3.63, "Th": 3.63}, "method": "Learned potentials made this structure. NEP89 quenched the two films, and PET-MAD relaxed them, and then, with every mass set to 25 u, melted the middle of the stack at 5000 K, held it at 3200 K for 4.5 ps, cooled it to 1400 K in 9 ps and then to 100 K, and relaxed it. r²SCAN at 500 eV (PAW, Γ point, dipole correction) then relaxed it for up to 12 steps, towards 0.12 eV/Å. Atoms tagged 0 stayed where the potentials put them, and those tagged 2 moved as one body. The undoped stacks' and crystalline oxides' values were calculated beforehand in the DFT code, with the same PAW files. A threshold shift is the vacuum step of a blank, which is the same stack with a layer of HfO₂, less this stack's.", "check_against_measurements": "This method missed its check: for six elements, differences between mean shifts were 0.32 V off, where 0.25 was allowed and predicting no change gives 0.44. That supports a large change's direction, and not its size. The other quantities are unchecked. No measured shift was compared for Ba. No measured shift was compared for Th.", "limits": "There is no silicon channel, gate metal or fixed charge, and the layer was put at the interface by hand. The potentials have no explicit long-range electrostatics. PET-MAD's energies favour large dipoles more than r²SCAN's do, so it probably exaggerates differences between layers. The slab's free faces can set its gap. The melt's height is fixed by an assumed volume for each oxide, which the added thickness mostly repeats.", "note": "This is one small glass. Its step scatters from glass to glass by 0.6 to 1.2 V, depending on the layer, so only the mean of many is a prediction. A state's shares are as the DFT code divides it among the atoms, and another division would give other shares.", "zero_of_the_shifts": "The blank only adds HfO₂ to HfO₂, which should shift nothing, yet its vacuum step lies 0.26 ± 0.05 V from that of the stack with no layer, for an unknown cause. So the zero of these shifts is unsure by about that much, and those from the blank were mostly more negative than the measured ones.", "threshold_shift_of_all_cells_V": {"mean": -1.018, "standard_error": 0.074, "cells": 128, "mean_from_the_stack_with_no_layer": -0.753}, "r2SCAN": {"vacuum_step_hafnia_less_silica_eV": -1.116, "slab_gap_eV": 4.288, "highest_filled_state_shares": {"O": 0.94, "Si": 0.02, "Hf": 0.0, "Ba": 0.03, "Th": 0.01}, "lowest_empty_state_shares": {"O": 0.39, "Si": 0.0, "Hf": 0.6, "Ba": 0.0, "Th": 0.0}, "threshold_shift_V": -0.377, "largest_force_left_eV_per_angstrom": 0.083, "dopants": {"Ba": {"effective_coordination_number": 6.07, "oxygen_bond_angstrom": 2.782, "share_of_its_oxygens_on_Si": 0.54, "share_of_its_oxygens_on_Hf": 0.5}, "Th": {"effective_coordination_number": 5.26, "oxygen_bond_angstrom": 2.292, "share_of_its_oxygens_on_Si": 0.3, "share_of_its_oxygens_on_Hf": 0.65}}, "Si_O_Si_bridges": 41, "oxygens_on_one_Si": 14, "O_O_bonds": 0}, "HSE06_on_that_structure": {"vacuum_step_hafnia_less_silica_eV": -1.224, "slab_gap_eV": 5.355}, "structure_from_the_learned_potentials": {"cell_angstrom": [10.5, 10.5, 30.0], "elements": "O Si Si O O Si Si O O Si O O Si O O O O O Si O O O O O O O O O Si O O Si O O O Si Si O O O Si O O O Si O O Si O O Si Si Si O Si O O O O Si O O Si Si Si O Si Si O O O O Hf Hf O Hf Hf O O O Hf Hf O O O O O O O O O O Hf O O O Hf Hf Hf O O O O O O Hf O Hf O O O O O O O O O Hf Hf Hf O O O Hf O O O Hf O O Hf Hf Hf O O Hf O O Hf O O Hf O Hf Ba O O O Th O Th O Ba O Th O Ba O Th O O O O Ba", "tags": "10001011111010010011000010101010111011110000100001011100011010100010011012111211221212221212222112122111222112121122222121111112121121222211112211111111111111111111", "positions_angstrom": [[10.443, 0.138, 10.102], [2.773, 7.508, 6.263], [5.548, 6.995, 7.067], [3.584, 1.217, 8.008], [6.606, 3.662, 13.156], [3.217, 6.475, 8.773], [10.137, 5.562, 10.85], [4.724, 2.479, 10.037], [4.91, 10.41, 10.008], [6.255, 10.32, 10.957], [7.531, 2.572, 9.526], [2.497, 7.604, 7.862], [3.561, 3.84, 13.75], [8.548, 8.969, 6.105], [0.393, 4.509, 6.841], [3.66, 10.458, 16.48], [6.854, 7.806, 7.579], [10.115, 5.268, 9.204], [3.924, 1.129, 9.592], [5.155, 6.856, 13.788], [9.142, 8.653, 8.675], [6.147, 5.694, 6.305], [2.276, 0.732, 5.875], [8.913, 0.657, 7.642], [8.981, 4.901, 11.748], [10.33, 0.14, 5.498], [2.007, 3.586, 14.049], [8.212, 4.478, 7.549], [4.969, 9.725, 17.051], [4.796, 1.503, 5.725], [2.551, 0.811, 10.414], [2.027, 4.667, 6.795], [3.245, 6.432, 10.366], [1.134, 5.015, 11.285], [7.828, 6.545, 14.037], [0.05, 9.358, 9.096], [6.022, 3.387, 9.626], [6.207, 8.989, 11.818], [1.187, 5.152, 15.936], [1.23, 9.596, 12.105], [6.69, 4.342, 7.006], [7.545, 0.778, 5.382], [4.416, 7.71, 6.111], [2.776, 3.269, 6.385], [1.169, 3.541, 15.449], [5.593, 3.934, 8.148], [2.401, 5.958, 5.827], [9.656, 5.201, 7.657], [9.346, 6.672, 7.046], [1.873, 2.524, 16.463], [8.824, 0.057, 6.11], [2.505, 5.795, 11.649], [0.951, 8.105, 11.511], [1.036, 8.32, 9.896], [1.202, 10.078, 6.203], [2.55, 5.073, 8.283], [4.798, 6.534, 8.427], [10.114, 7.127, 11.518], [3.564, 4.917, 12.478], [6.364, 1.635, 6.138], [6.204, 4.639, 10.593], [6.475, 1.238, 7.721], [1.146, 0.53, 11.2], [3.366, 1.736, 6.492], [7.773, 1.135, 8.704], [0.888, 9.844, 7.793], [5.884, 2.178, 13.223], [8.456, 7.984, 7.371], [6.737, 3.186, 5.894], [2.046, 7.215, 12.353], [7.534, 0.061, 9.914], [1.851, 8.677, 5.609], [4.532, 3.039, 20.48], [4.54, 2.152, 24.193], [2.699, 2.12, 20.266], [7.976, 3.171, 20.525], [1.042, 8.638, 20.265], [2.789, 1.004, 24.617], [4.259, 2.453, 13.248], [6.29, 1.92, 20.801], [2.787, 10.069, 23.089], [6.293, 10.068, 23.088], [1.274, 4.719, 19.043], [4.54, 3.405, 22.611], [7.655, 7.072, 19.203], [6.292, 8.695, 24.558], [9.79, 8.694, 24.569], [8.051, 8.657, 22.606], [4.53, 4.352, 18.943], [2.788, 6.256, 24.618], [6.272, 9.563, 20.844], [4.54, 0.68, 22.802], [9.788, 4.814, 23.094], [8.04, 5.933, 22.798], [6.291, 1.003, 24.616], [0.886, 10.096, 18.824], [8.223, 8.487, 20.506], [4.54, 7.402, 24.19], [3.017, 5.755, 19.293], [1.032, 8.656, 22.606], [8.042, 3.407, 22.609], [2.994, 7.638, 15.228], [9.729, 2.032, 20.912], [7.993, 1.756, 18.9], [1.039, 0.684, 22.8], [2.786, 4.816, 23.096], [4.538, 5.93, 22.803], [0.998, 3.278, 20.488], [6.316, 4.53, 20.922], [6.291, 3.444, 24.564], [4.79, 1.736, 18.766], [8.042, 0.683, 22.797], [0.074, 7.63, 15.208], [9.726, 4.545, 20.88], [1.039, 3.405, 22.614], [2.786, 8.696, 24.557], [6.29, 6.255, 24.616], [8.042, 2.15, 24.191], [6.29, 4.817, 23.093], [6.252, 5.59, 18.965], [4.541, 8.655, 22.606], [8.223, 9.752, 18.961], [9.829, 9.862, 20.963], [6.378, 0.514, 19.25], [2.876, 4.525, 21.011], [9.917, 7.392, 20.503], [7.87, 4.326, 18.834], [8.041, 7.402, 24.189], [0.513, 2.186, 18.773], [9.786, 3.442, 24.567], [9.735, 0.749, 19.4], [4.622, 6.444, 15.723], [1.036, 7.404, 24.19], [3.304, 6.296, 17.385], [9.787, 6.251, 24.618], [9.79, 10.064, 23.091], [9.79, 0.999, 24.618], [1.037, 5.931, 22.802], [4.328, 8.596, 20.515], [2.755, 9.819, 20.924], [6.319, 0.14, 17.187], [1.57, 7.072, 16.421], [2.79, 3.445, 24.569], [1.039, 2.15, 24.196], [7.974, 8.31, 16.444], [4.68, 9.496, 18.699], [4.916, 6.834, 19.816], [6.388, 1.415, 14.52], [9.745, 5.775, 18.796], [5.389, 8.402, 16.23], [6.524, 5.918, 12.374], [10.109, 3.415, 14.98], [6.424, 2.921, 16.485], [4.325, 4.489, 15.022], [2.518, 1.178, 18.113], [6.088, 5.768, 16.987], [4.102, 9.264, 13.578], [9.086, 5.95, 16.681], [9.71, 5.706, 14.528], [0.924, 7.464, 18.328], [0.707, 1.689, 12.129], [2.603, 7.366, 20.442], [6.283, 1.194, 11.937], [8.93, 2.332, 12.345]]}, "structure_after_r2SCAN": {"cell_angstrom": [10.5, 10.5, 30.0], "elements": "O Si Si O O Si Si O O Si O O Si O O O O O Si O O O O O O O O O Si O O Si O O O Si Si O O O Si O O O Si O O Si O O Si Si Si O Si O O O O Si O O Si Si Si O Si Si O O O O Hf Hf O Hf Hf O O O Hf Hf O O O O O O O O O O Hf O O O Hf Hf Hf O O O O O O Hf O Hf O O O O O O O O O Hf Hf Hf O O O Hf O O O Hf O O Hf Hf Hf O O Hf O O Hf O O Hf O Hf Ba O O O Th O Th O Ba O Th O Ba O Th O O O O Ba", "tags": "10001011111010010011000010101010111011110000100001011100011010100010011012111211221212221212222112122111222112121122222121111112121121222211112211111111111111111111", "positions_angstrom": [[10.436, 0.135, 10.093], [2.773, 7.508, 6.263], [5.548, 6.995, 7.067], [3.584, 1.217, 8.008], [6.54, 3.583, 13.067], [3.217, 6.475, 8.773], [10.122, 5.546, 10.842], [4.741, 2.437, 10.032], [4.894, 10.348, 9.957], [6.242, 10.229, 10.899], [7.538, 2.561, 9.524], [2.497, 7.604, 7.862], [3.484, 3.716, 13.594], [8.548, 8.969, 6.105], [0.393, 4.509, 6.841], [3.484, 10.287, 16.263], [6.854, 7.806, 7.579], [10.115, 5.268, 9.204], [3.924, 1.094, 9.587], [4.927, 6.789, 13.658], [9.142, 8.653, 8.675], [6.147, 5.694, 6.305], [2.276, 0.732, 5.875], [8.913, 0.657, 7.642], [8.988, 4.868, 11.745], [10.33, 0.14, 5.498], [1.927, 3.47, 13.855], [8.212, 4.478, 7.549], [4.776, 9.549, 16.879], [4.796, 1.503, 5.725], [2.552, 0.791, 10.414], [2.027, 4.667, 6.795], [3.242, 6.456, 10.362], [1.122, 5.01, 11.248], [7.659, 6.528, 13.951], [0.05, 9.358, 9.096], [6.018, 3.359, 9.612], [6.21, 8.856, 11.702], [1.03, 5.004, 15.709], [1.207, 9.577, 12.095], [6.69, 4.342, 7.006], [7.545, 0.778, 5.382], [4.416, 7.71, 6.111], [2.776, 3.269, 6.385], [1.036, 3.399, 15.221], [5.593, 3.934, 8.148], [2.401, 5.958, 5.827], [9.656, 5.201, 7.657], [9.346, 6.672, 7.046], [1.707, 2.371, 16.247], [8.824, 0.057, 6.11], [2.489, 5.781, 11.618], [0.926, 8.086, 11.507], [1.021, 8.306, 9.894], [1.202, 10.078, 6.203], [2.55, 5.073, 8.283], [4.798, 6.534, 8.427], [10.09, 7.109, 11.509], [3.544, 4.829, 12.358], [6.364, 1.635, 6.138], [6.206, 4.632, 10.536], [6.475, 1.238, 7.721], [1.141, 0.52, 11.192], [3.366, 1.736, 6.492], [7.773, 1.135, 8.704], [0.888, 9.844, 7.793], [5.827, 2.105, 13.13], [8.456, 7.984, 7.371], [6.737, 3.186, 5.894], [2.025, 7.189, 12.336], [7.527, 0.026, 9.876], [1.851, 8.677, 5.609], [4.295, 2.823, 20.274], [4.302, 1.896, 23.989], [2.455, 1.898, 20.052], [7.748, 2.947, 20.323], [0.822, 8.408, 20.055], [2.551, 0.748, 24.414], [4.193, 2.345, 13.081], [6.056, 1.696, 20.61], [2.548, 9.814, 22.886], [6.054, 9.812, 22.884], [1.042, 4.494, 18.849], [4.301, 3.149, 22.408], [7.43, 6.841, 19.042], [6.054, 8.44, 24.354], [9.552, 8.439, 24.366], [7.812, 8.401, 22.403], [4.301, 4.14, 18.735], [2.549, 6.001, 24.415], [6.044, 9.339, 20.65], [4.302, 0.425, 22.599], [9.549, 4.559, 22.89], [7.801, 5.677, 22.595], [6.052, 0.748, 24.412], [0.673, 9.884, 18.609], [7.996, 8.271, 20.308], [4.301, 7.147, 23.986], [2.777, 5.54, 19.103], [0.793, 8.401, 22.403], [7.804, 3.151, 22.406], [2.82, 7.547, 15.13], [9.508, 1.795, 20.717], [7.768, 1.539, 18.723], [0.8, 0.428, 22.597], [2.548, 4.56, 22.893], [4.3, 5.674, 22.6], [0.76, 3.043, 20.279], [6.074, 4.3, 20.726], [6.053, 3.189, 24.361], [4.551, 1.527, 18.576], [7.803, 0.428, 22.594], [-0.086, 7.486, 15.021], [9.486, 4.309, 20.672], [0.8, 3.15, 22.41], [2.547, 8.44, 24.354], [6.051, 5.999, 24.413], [7.803, 1.895, 23.988], [6.051, 4.561, 22.89], [6.02, 5.39, 18.791], [4.302, 8.4, 22.403], [8.001, 9.529, 18.759], [9.601, 9.636, 20.759], [6.156, 0.301, 19.075], [2.651, 4.294, 20.808], [9.689, 7.175, 20.285], [7.636, 4.117, 18.638], [7.803, 7.147, 23.986], [0.274, 1.97, 18.552], [9.547, 3.187, 24.364], [9.511, 0.526, 19.198], [4.437, 6.309, 15.59], [0.798, 7.148, 23.987], [3.1, 6.077, 17.196], [9.548, 5.995, 24.415], [9.551, 9.809, 22.888], [9.551, 0.744, 24.415], [0.799, 5.676, 22.599], [4.092, 8.373, 20.323], [2.52, 9.592, 20.72], [6.112, -0.031, 17.017], [1.386, 6.916, 16.251], [2.551, 3.19, 24.365], [0.8, 1.894, 23.992], [7.828, 8.186, 16.221], [4.438, 9.292, 18.5], [4.673, 6.621, 19.623], [6.251, 1.31, 14.437], [9.511, 5.562, 18.611], [5.234, 8.241, 16.058], [6.362, 5.96, 12.289], [9.988, 3.264, 14.725], [6.108, 2.778, 16.413], [4.211, 4.346, 14.889], [2.291, 0.978, 17.903], [5.889, 5.613, 16.826], [3.966, 9.228, 13.538], [8.917, 5.797, 16.503], [9.534, 5.567, 14.348], [0.758, 7.239, 18.176], [0.681, 1.677, 12.109], [2.379, 7.139, 20.28], [6.264, 1.089, 11.874], [8.87, 2.26, 12.263]]}, "run_times": ["melt and quench of 2 cells with the learned potential PET-MAD, 64 runs (164 atoms): 2,105 to 6,146 s each on 4 vCPUs (AMD EPYC, Intel Xeon).", "r²SCAN relaxation, 128 runs (164 atoms): 163 to 2,644 s each on 16 vCPUs (AMD EPYC, Intel Xeon).", "HSE06 single point, 4 runs (164 atoms): 470 to 730 s each on 16 vCPUs (AMD EPYC, Intel Xeon)."]}